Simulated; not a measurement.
{"formula": "AgCuHgSiS4", "space_group": "I-4", "property": "dielectric response", "method": {"name": "r²SCAN perturbation theory, at 0 K", "program": "dft"}, "notes": ["In our tests on crystals that have gaps under 1.5 eV and no Pb or Bi, the electronic permittivity was up to 40% off.", "Our six compounds of Cu had electronic permittivities 15 to 38% too high.", "The indices and the reflectance, at normal incidence, hold well below the gap and above the vibrations, and the polarisability is by Clausius and Mossotti's relation. A single permittivity is a mean over directions, and the single index and the reflectance follow from the mean electronic permittivity. The principal indices are listed lowest first, and the birefringence is their spread.", "Tensors have x along a and y in the plane of a and b, and a Born tensor is that of the atom at its site's listed position, with a row for each direction of the field.", "The listed frequencies are harmonic, at Γ and transverse, with each degenerate set given once. Stability away from Γ wasn't calculated.", "The static permittivity is for a cell that keeps its shape, so it leaves out any part from a piezoelectric strain.", "The values leave out spin–orbit coupling.", "The remaining notes are on the crystal's structure and ground state.", "r²SCAN puts Cu's and Ag's filled d levels too high, so such a compound's gap is typically 0.6 to 1.1 eV too narrow, and can close."], "caution": "Some of these results are doubtful; see the notes after them.", "values": {"static_permittivity": 13.8, "electronic_permittivity": 8.02, "ionic_permittivity": 5.78, "refractive_index": 2.83, "principal_refractive_indices": [2.708, 2.893, 2.893], "birefringence": 0.185, "reflectance_below_the_gap": 0.229, "electronic_polarisability_Å3_per_formula_unit": 27.7, "static_permittivity_tensor": [[15.5, 0, 0], [0, 15.5, 0], [0, 0, 10.4]], "electronic_permittivity_tensor": [[8.37, 0, 0], [0, 8.37, 0], [0, 0, 7.33]], "born_charges_e": [{"site": "Ag", "mean": 1.07, "tensor": [[1.06, -0.1, 0], [0.1, 1.06, 0], [0, 0, 1.08]]}, {"site": "Cu", "mean": 0.83, "tensor": [[0.85, 0.06, 0], [-0.06, 0.85, 0], [0, 0, 0.81]]}, {"site": "Hg", "mean": 2.72, "tensor": [[3.15, 0.06, 0], [-0.06, 3.15, 0], [0, 0, 1.86]]}, {"site": "Si", "mean": 3.01, "tensor": [[3.33, -0.07, 0], [0.07, 3.33, 0], [0, 0, 2.35]]}, {"site": "S", "mean": -1.91, "tensor": [[-2.08, 1.01, 0.47], [0.98, -2.12, -0.39], [0.25, -0.03, -1.53]]}], "infrared_active_frequencies_cm-1": [32, 48, 59, 92, 152, 152, 236, 275, 276, 296, 469, 495], "permittivity_that_each_adds": [1.71, 0.28, 0.15, 0.27, 1.73, 0.35, 0.09, 0.1, 0.2, 0.0, 0.75, 0.15], "other_optical_frequencies_cm-1": [256, 275, 381], "highest_polar_longitudinal_frequency_cm-1": 511}, "structure": {"cell": {"a": 5.574, "c": 10.657}, "sites": [["Ag", "2a", 0, 0, 0], ["Cu", "2b", 0, 0, 0.5], ["Hg", "2c", 0, 0.5, 0.25], ["Si", "2d", 0, 0.5, 0.75], ["S", "8g", 0.197, 0.2662, 0.6277]], "relaxed_in": "r²SCAN", "starting_structure": "a calculated one from the Open Quantum Materials Database"}, "ground_state": {"method": "r²SCAN", "program": "dft", "energy_above_hull_meV_per_atom": 7, "magnetic_order": "none"}, "notes_on_the_results": {"notes": ["The k-mesh may be coarse for the vibrations. It wasn't refined further, since a small error in their forces would change the static permittivity by under 4%.", "The least direct gap is only 0.62 eV in r²SCAN, whose gaps are usually too narrow, so the electronic permittivity and the figures that follow from it may be too large. In our tests r²SCAN's ε∞ was 7% above measurement in GaAs, but 29% in Cu₂O, whose band edge has d states.", "Of the 5.78 that the ions add to the mean permittivity, 1.73 comes from the vibration at 152 cm⁻¹ (kinetic energy 48% S, 22% Cu, 15% Si and 10% Hg), 1.71 from that at 32 cm⁻¹ (45% Hg, 34% Ag and 11% S) and 0.75 from that at 469 cm⁻¹ (62% Si and 38% S). The polar vibrations' mean frequency, weighted by what each adds and taken over inverse squares, is 55 cm⁻¹.", "The lowest optical vibration's kinetic energy is 45% Hg, 34% Ag and 11% S, and the highest one's 63% Si and 37% S."], "on_the_method": {"known_error": "In our tests against measurements, in r²SCAN, electronic permittivities over 5, in transition metals' compounds, were typically 16% too high (12 crystals), and static ones under 20 in those compounds were 13% off (10, mostly measured at room temperature)."}}, "run_times": {"this_property": ["r²SCAN DFPT Γ-point phonons, permittivity and Born charges with their ground state (8 atoms, 245 k-points, 980-point k-mesh for the density and further k-points of its own for the field's response): 62 s on 16 vCPUs (AMD EPYC)."]}}